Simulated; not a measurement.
{"series": "A molecule breaks one of a surface atom's bonds (the etchant: HF; the proton's relay: none; the surface: Si₀.₅Ge₀.₅(100)-(2×1), with one H on each dimer atom; the site: 5; the bond: to *Si (a back bond); the atom's bonds to the solid: 3)", "what_changes": "the atom's end groups", "about": "These values are gathered from the members' own records, and the series may have further members that aren't given here. A pair of members is compared in the methods that have both. The methods disagree on it if two put it in opposite orders, each by more than any stated margin, and it's otherwise too close to tell if one is within that margin. Signs are counted likewise. A percentage is null where the mean size is within the margin. Agreement between methods doesn't show that they're right.", "quantities": [{"quantity": "the barrier from the lowest earlier minimum on the surface to the saddle, in eV", "methods_and_checks": ["Plane-wave PAW DFT on slabs in VASP 6.6.1, with no zero-point terms. A learned potential proposed the structures, r²SCAN+rVV10 converged them, and any other method is a single point on those. Where 17 saddles from the same search were set against experiments, mostly for small molecules on silicon and metals, r²SCAN+rVV10's energy from the gas was off by 0.38 eV on average (70% of their mean size), and too low in 16. Against seven measured activation energies of eliminations from silanes, halodisilanes and germanes in the gas, r²SCAN+rVV10 with zero-point terms was off by 0.18 eV on average (8%), and missed our mark on the changes between like reactions (0.28 eV off, or about 100% of their mean size). On those molecules ωB97M-V (7%) and CCSD(T) (5%) met our marks. The highest step of one atom's removal didn't predict the measured activation energies of eight whole etches of Si and SiO₂, and missed our mark. Three of those, all by halogens or their atoms, had a stage for which no path to a stable product was found, and the other five were off by 0.8 eV on average (about 80%). These checks, and any counts of repeated searches, are from calculations in our DFT code, another code. The quickest 26 of 28 steps that were searched afresh in both codes had the same sort of outcome, though in one a search found only a part of the path. Their r²SCAN+rVV10 barriers and other energies differed by a mean 0.018 eV (under 2%), and by at most 0.05 eV but for two reaction energies (0.13 and 0.28 eV), whose searches probably found different products. The other 2 weren't compared. RPBE has no dispersion term, so can put a state that dispersion binds, as it does a large adsorbed molecule, far too high. The methods' agreement is therefore also counted without it. A value “on a cluster” is a hybrid's on the slab, corrected to the named method on a cluster that is cut from it, and so isn't independent of that hybrid's."], "members": [{"member": "F", "note": "Its own record lists a doubt.", "r²SCAN+rVV10": 1.84, "HSE06-D3(BJ)": 2.0, "rev-vdW-DF2": 1.76, "RPBE": 1.79, "ωB97M-V on a cluster": 2.1}, {"member": "H", "note": "Its own record lists a doubt.", "r²SCAN+rVV10": 1.86, "HSE06-D3(BJ)": 2.0, "rev-vdW-DF2": 1.73, "RPBE": 1.78, "ωB97M-V on a cluster": 2.07}], "agreement": {"margin": 0.03, "all methods but RPBE and ωB97M-V on a cluster": {"on_each_member's_sign": {"agree": 2, "disagree": 0}, "on_each_pair's_order": {"agree": 0, "disagree": 0, "too_close_to_tell": 1}}, "all methods": {"on_each_member's_sign": {"agree": 2, "disagree": 0}, "on_each_pair's_order": {"agree": 0, "disagree": 0, "too_close_to_tell": 1}}, "HSE06-D3(BJ) against r²SCAN+rVV10": {"on_each_member's_sign": {"agree": 2, "disagree": 0}, "on_each_pair's_order": {"agree": 0, "disagree": 0, "too_close_to_tell": 1}, "mean_difference": 0.15, "mean_absolute_difference_as_percent_of_the_mean_size": 8.1, "mean_absolute_difference_in_changes_between_members_as_percent_of_their_mean_size": null}, "rev-vdW-DF2 against r²SCAN+rVV10": {"on_each_member's_sign": {"agree": 2, "disagree": 0}, "on_each_pair's_order": {"agree": 0, "disagree": 0, "too_close_to_tell": 1}, "mean_difference": -0.105, "mean_absolute_difference_as_percent_of_the_mean_size": 5.7, "mean_absolute_difference_in_changes_between_members_as_percent_of_their_mean_size": null}, "RPBE against r²SCAN+rVV10": {"on_each_member's_sign": {"agree": 2, "disagree": 0}, "on_each_pair's_order": {"agree": 0, "disagree": 0, "too_close_to_tell": 1}, "mean_difference": -0.065, "mean_absolute_difference_as_percent_of_the_mean_size": 3.5, "mean_absolute_difference_in_changes_between_members_as_percent_of_their_mean_size": null}, "ωB97M-V on a cluster against r²SCAN+rVV10": {"on_each_member's_sign": {"agree": 2, "disagree": 0}, "on_each_pair's_order": {"agree": 0, "disagree": 0, "too_close_to_tell": 1}, "mean_difference": 0.235, "mean_absolute_difference_as_percent_of_the_mean_size": 12.7, "mean_absolute_difference_in_changes_between_members_as_percent_of_their_mean_size": null}}}, {"quantity": "the largest rise on the whole way from the reactants to the products, any desorption included, in eV", "methods_and_checks": ["Plane-wave PAW DFT on slabs in VASP 6.6.1, with no zero-point terms. A learned potential proposed the structures, r²SCAN+rVV10 converged them, and any other method is a single point on those. Where 17 saddles from the same search were set against experiments, mostly for small molecules on silicon and metals, r²SCAN+rVV10's energy from the gas was off by 0.38 eV on average (70% of their mean size), and too low in 16. Against seven measured activation energies of eliminations from silanes, halodisilanes and germanes in the gas, r²SCAN+rVV10 with zero-point terms was off by 0.18 eV on average (8%), and missed our mark on the changes between like reactions (0.28 eV off, or about 100% of their mean size). On those molecules ωB97M-V (7%) and CCSD(T) (5%) met our marks. The highest step of one atom's removal didn't predict the measured activation energies of eight whole etches of Si and SiO₂, and missed our mark. Three of those, all by halogens or their atoms, had a stage for which no path to a stable product was found, and the other five were off by 0.8 eV on average (about 80%). These checks, and any counts of repeated searches, are from calculations in our DFT code, another code. The quickest 26 of 28 steps that were searched afresh in both codes had the same sort of outcome, though in one a search found only a part of the path. Their r²SCAN+rVV10 barriers and other energies differed by a mean 0.018 eV (under 2%), and by at most 0.05 eV but for two reaction energies (0.13 and 0.28 eV), whose searches probably found different products. The other 2 weren't compared. RPBE has no dispersion term, so can put a state that dispersion binds, as it does a large adsorbed molecule, far too high. The methods' agreement is therefore also counted without it. A value “on a cluster” is a hybrid's on the slab, corrected to the named method on a cluster that is cut from it, and so isn't independent of that hybrid's."], "members": [{"member": "F", "note": "Its own record lists a doubt.", "r²SCAN+rVV10": 1.84, "HSE06-D3(BJ)": 2.0, "rev-vdW-DF2": 1.76, "RPBE": 1.79, "ωB97M-V on a cluster": 2.1}, {"member": "H", "note": "Its own record lists a doubt.", "r²SCAN+rVV10": 1.86, "HSE06-D3(BJ)": 2.0, "rev-vdW-DF2": 1.73, "RPBE": 1.82, "ωB97M-V on a cluster": 2.07}], "agreement": {"margin": 0.03, "all methods but RPBE and ωB97M-V on a cluster": {"on_each_member's_sign": {"agree": 2, "disagree": 0}, "on_each_pair's_order": {"agree": 0, "disagree": 0, "too_close_to_tell": 1}}, "all methods": {"on_each_member's_sign": {"agree": 2, "disagree": 0}, "on_each_pair's_order": {"agree": 0, "disagree": 0, "too_close_to_tell": 1}}, "HSE06-D3(BJ) against r²SCAN+rVV10": {"on_each_member's_sign": {"agree": 2, "disagree": 0}, "on_each_pair's_order": {"agree": 0, "disagree": 0, "too_close_to_tell": 1}, "mean_difference": 0.15, "mean_absolute_difference_as_percent_of_the_mean_size": 8.1, "mean_absolute_difference_in_changes_between_members_as_percent_of_their_mean_size": null}, "rev-vdW-DF2 against r²SCAN+rVV10": {"on_each_member's_sign": {"agree": 2, "disagree": 0}, "on_each_pair's_order": {"agree": 0, "disagree": 0, "too_close_to_tell": 1}, "mean_difference": -0.105, "mean_absolute_difference_as_percent_of_the_mean_size": 5.7, "mean_absolute_difference_in_changes_between_members_as_percent_of_their_mean_size": null}, "RPBE against r²SCAN+rVV10": {"on_each_member's_sign": {"agree": 2, "disagree": 0}, "on_each_pair's_order": {"agree": 0, "disagree": 0, "too_close_to_tell": 1}, "mean_difference": -0.045, "mean_absolute_difference_as_percent_of_the_mean_size": 2.4, "mean_absolute_difference_in_changes_between_members_as_percent_of_their_mean_size": null}, "ωB97M-V on a cluster against r²SCAN+rVV10": {"on_each_member's_sign": {"agree": 2, "disagree": 0}, "on_each_pair's_order": {"agree": 0, "disagree": 0, "too_close_to_tell": 1}, "mean_difference": 0.235, "mean_absolute_difference_as_percent_of_the_mean_size": 12.7, "mean_absolute_difference_in_changes_between_members_as_percent_of_their_mean_size": null}}}, {"quantity": "the saddle's energy from the gas, in eV", "methods_and_checks": ["Plane-wave PAW DFT on slabs in VASP 6.6.1, with no zero-point terms. A learned potential proposed the structures, r²SCAN+rVV10 converged them, and any other method is a single point on those. Where 17 saddles from the same search were set against experiments, mostly for small molecules on silicon and metals, r²SCAN+rVV10's energy from the gas was off by 0.38 eV on average (70% of their mean size), and too low in 16. Against seven measured activation energies of eliminations from silanes, halodisilanes and germanes in the gas, r²SCAN+rVV10 with zero-point terms was off by 0.18 eV on average (8%), and missed our mark on the changes between like reactions (0.28 eV off, or about 100% of their mean size). On those molecules ωB97M-V (7%) and CCSD(T) (5%) met our marks. The highest step of one atom's removal didn't predict the measured activation energies of eight whole etches of Si and SiO₂, and missed our mark. Three of those, all by halogens or their atoms, had a stage for which no path to a stable product was found, and the other five were off by 0.8 eV on average (about 80%). These checks, and any counts of repeated searches, are from calculations in our DFT code, another code. The quickest 26 of 28 steps that were searched afresh in both codes had the same sort of outcome, though in one a search found only a part of the path. Their r²SCAN+rVV10 barriers and other energies differed by a mean 0.018 eV (under 2%), and by at most 0.05 eV but for two reaction energies (0.13 and 0.28 eV), whose searches probably found different products. The other 2 weren't compared. RPBE has no dispersion term, so can put a state that dispersion binds, as it does a large adsorbed molecule, far too high. The methods' agreement is therefore also counted without it. A value “on a cluster” is a hybrid's on the slab, corrected to the named method on a cluster that is cut from it, and so isn't independent of that hybrid's."], "members": [{"member": "F", "note": "Its own record lists a doubt.", "r²SCAN+rVV10": 1.26, "HSE06-D3(BJ)": 1.51, "rev-vdW-DF2": 1.24, "RPBE": 1.61, "ωB97M-V on a cluster": 1.57}, {"member": "H", "note": "Its own record lists a doubt.", "r²SCAN+rVV10": 1.62, "HSE06-D3(BJ)": 1.8, "rev-vdW-DF2": 1.53, "RPBE": 1.82, "ωB97M-V on a cluster": 1.88}], "agreement": {"margin": 0.03, "all methods but RPBE and ωB97M-V on a cluster": {"on_each_member's_sign": {"agree": 2, "disagree": 0}, "on_each_pair's_order": {"agree": 1, "disagree": 0}}, "all methods": {"on_each_member's_sign": {"agree": 2, "disagree": 0}, "on_each_pair's_order": {"agree": 1, "disagree": 0}}, "HSE06-D3(BJ) against r²SCAN+rVV10": {"on_each_member's_sign": {"agree": 2, "disagree": 0}, "on_each_pair's_order": {"agree": 1, "disagree": 0}, "mean_difference": 0.215, "mean_absolute_difference_as_percent_of_the_mean_size": 14.9, "mean_absolute_difference_in_changes_between_members_as_percent_of_their_mean_size": 19.4}, "rev-vdW-DF2 against r²SCAN+rVV10": {"on_each_member's_sign": {"agree": 2, "disagree": 0}, "on_each_pair's_order": {"agree": 1, "disagree": 0}, "mean_difference": -0.055, "mean_absolute_difference_as_percent_of_the_mean_size": 3.8, "mean_absolute_difference_in_changes_between_members_as_percent_of_their_mean_size": 19.4}, "RPBE against r²SCAN+rVV10": {"on_each_member's_sign": {"agree": 2, "disagree": 0}, "on_each_pair's_order": {"agree": 1, "disagree": 0}, "mean_difference": 0.275, "mean_absolute_difference_as_percent_of_the_mean_size": 19.1, "mean_absolute_difference_in_changes_between_members_as_percent_of_their_mean_size": 41.7}, "ωB97M-V on a cluster against r²SCAN+rVV10": {"on_each_member's_sign": {"agree": 2, "disagree": 0}, "on_each_pair's_order": {"agree": 1, "disagree": 0}, "mean_difference": 0.285, "mean_absolute_difference_as_percent_of_the_mean_size": 19.8, "mean_absolute_difference_in_changes_between_members_as_percent_of_their_mean_size": 13.9}}}, {"quantity": "the adsorption energy, in eV", "methods_and_checks": ["Plane-wave PAW DFT on slabs in VASP 6.6.1, with no zero-point terms. A learned potential proposed the structures, r²SCAN+rVV10 converged them, and any other method is a single point on those. Where 17 saddles from the same search were set against experiments, mostly for small molecules on silicon and metals, r²SCAN+rVV10's energy from the gas was off by 0.38 eV on average (70% of their mean size), and too low in 16. Against seven measured activation energies of eliminations from silanes, halodisilanes and germanes in the gas, r²SCAN+rVV10 with zero-point terms was off by 0.18 eV on average (8%), and missed our mark on the changes between like reactions (0.28 eV off, or about 100% of their mean size). On those molecules ωB97M-V (7%) and CCSD(T) (5%) met our marks. The highest step of one atom's removal didn't predict the measured activation energies of eight whole etches of Si and SiO₂, and missed our mark. Three of those, all by halogens or their atoms, had a stage for which no path to a stable product was found, and the other five were off by 0.8 eV on average (about 80%). These checks, and any counts of repeated searches, are from calculations in our DFT code, another code. The quickest 26 of 28 steps that were searched afresh in both codes had the same sort of outcome, though in one a search found only a part of the path. Their r²SCAN+rVV10 barriers and other energies differed by a mean 0.018 eV (under 2%), and by at most 0.05 eV but for two reaction energies (0.13 and 0.28 eV), whose searches probably found different products. The other 2 weren't compared. RPBE has no dispersion term, so can put a state that dispersion binds, as it does a large adsorbed molecule, far too high. The methods' agreement is therefore also counted without it. A value “on a cluster” is a hybrid's on the slab, corrected to the named method on a cluster that is cut from it, and so isn't independent of that hybrid's."], "members": [{"member": "F", "note": "Its own record lists a doubt.", "r²SCAN+rVV10": -0.57, "HSE06-D3(BJ)": -0.49, "rev-vdW-DF2": -0.52, "RPBE": -0.19, "ωB97M-V on a cluster": -0.52}, {"member": "H", "note": "Its own record lists a doubt.", "r²SCAN+rVV10": -0.24, "HSE06-D3(BJ)": -0.19, "rev-vdW-DF2": -0.2, "RPBE": 0.04, "ωB97M-V on a cluster": -0.19}], "agreement": {"margin": 0.03, "all methods but RPBE and ωB97M-V on a cluster": {"on_each_member's_sign": {"agree": 2, "disagree": 0}, "on_each_pair's_order": {"agree": 1, "disagree": 0}}, "all methods": {"on_each_member's_sign": {"agree": 1, "disagree": 1}, "on_each_pair's_order": {"agree": 1, "disagree": 0}}, "HSE06-D3(BJ) against r²SCAN+rVV10": {"on_each_member's_sign": {"agree": 2, "disagree": 0}, "on_each_pair's_order": {"agree": 1, "disagree": 0}, "mean_difference": 0.065, "mean_absolute_difference_as_percent_of_the_mean_size": 16.0, "mean_absolute_difference_in_changes_between_members_as_percent_of_their_mean_size": 9.1}, "rev-vdW-DF2 against r²SCAN+rVV10": {"on_each_member's_sign": {"agree": 2, "disagree": 0}, "on_each_pair's_order": {"agree": 1, "disagree": 0}, "mean_difference": 0.045, "mean_absolute_difference_as_percent_of_the_mean_size": 11.1, "mean_absolute_difference_in_changes_between_members_as_percent_of_their_mean_size": 3.0}, "RPBE against r²SCAN+rVV10": {"on_each_member's_sign": {"agree": 1, "disagree": 1}, "on_each_pair's_order": {"agree": 1, "disagree": 0}, "mean_difference": 0.33, "mean_absolute_difference_as_percent_of_the_mean_size": 81.5, "mean_absolute_difference_in_changes_between_members_as_percent_of_their_mean_size": 30.3}, "ωB97M-V on a cluster against r²SCAN+rVV10": {"on_each_member's_sign": {"agree": 2, "disagree": 0}, "on_each_pair's_order": {"agree": 1, "disagree": 0}, "mean_difference": 0.05, "mean_absolute_difference_as_percent_of_the_mean_size": 12.3, "mean_absolute_difference_in_changes_between_members_as_percent_of_their_mean_size": 0.0}}}, {"quantity": "the reaction energy, in eV", "methods_and_checks": ["Plane-wave PAW DFT on slabs in VASP 6.6.1, with no zero-point terms. A learned potential proposed the structures, r²SCAN+rVV10 converged them, and any other method is a single point on those. Where 17 saddles from the same search were set against experiments, mostly for small molecules on silicon and metals, r²SCAN+rVV10's energy from the gas was off by 0.38 eV on average (70% of their mean size), and too low in 16. Against seven measured activation energies of eliminations from silanes, halodisilanes and germanes in the gas, r²SCAN+rVV10 with zero-point terms was off by 0.18 eV on average (8%), and missed our mark on the changes between like reactions (0.28 eV off, or about 100% of their mean size). On those molecules ωB97M-V (7%) and CCSD(T) (5%) met our marks. The highest step of one atom's removal didn't predict the measured activation energies of eight whole etches of Si and SiO₂, and missed our mark. Three of those, all by halogens or their atoms, had a stage for which no path to a stable product was found, and the other five were off by 0.8 eV on average (about 80%). These checks, and any counts of repeated searches, are from calculations in our DFT code, another code. The quickest 26 of 28 steps that were searched afresh in both codes had the same sort of outcome, though in one a search found only a part of the path. Their r²SCAN+rVV10 barriers and other energies differed by a mean 0.018 eV (under 2%), and by at most 0.05 eV but for two reaction energies (0.13 and 0.28 eV), whose searches probably found different products. The other 2 weren't compared. RPBE has no dispersion term, so can put a state that dispersion binds, as it does a large adsorbed molecule, far too high. The methods' agreement is therefore also counted without it. A value “on a cluster” is a hybrid's on the slab, corrected to the named method on a cluster that is cut from it, and so isn't independent of that hybrid's."], "members": [{"member": "F", "note": "Its own record lists a doubt.", "r²SCAN+rVV10": -0.15, "HSE06-D3(BJ)": 0.08, "rev-vdW-DF2": -0.09, "RPBE": 0.26, "ωB97M-V on a cluster": -0.08}, {"member": "H", "note": "Its own record lists a doubt. It's to the lowest product found. The path's own is +0.24 eV in r²SCAN+rVV10. ", "r²SCAN+rVV10": 0.04, "HSE06-D3(BJ)": 0.24, "rev-vdW-DF2": 0.07, "RPBE": 0.39}], "agreement": {"margin": 0.03, "all methods but RPBE and ωB97M-V on a cluster": {"on_each_member's_sign": {"agree": 1, "disagree": 1}, "on_each_pair's_order": {"agree": 1, "disagree": 0}}, "all methods": {"on_each_member's_sign": {"agree": 1, "disagree": 1}, "on_each_pair's_order": {"agree": 1, "disagree": 0}}, "HSE06-D3(BJ) against r²SCAN+rVV10": {"on_each_member's_sign": {"agree": 1, "disagree": 1}, "on_each_pair's_order": {"agree": 1, "disagree": 0}, "mean_difference": 0.215, "mean_absolute_difference_as_percent_of_the_mean_size": 226.3, "mean_absolute_difference_in_changes_between_members_as_percent_of_their_mean_size": 15.8}, "rev-vdW-DF2 against r²SCAN+rVV10": {"on_each_member's_sign": {"agree": 2, "disagree": 0}, "on_each_pair's_order": {"agree": 1, "disagree": 0}, "mean_difference": 0.045, "mean_absolute_difference_as_percent_of_the_mean_size": 47.4, "mean_absolute_difference_in_changes_between_members_as_percent_of_their_mean_size": 15.8}, "RPBE against r²SCAN+rVV10": {"on_each_member's_sign": {"agree": 1, "disagree": 1}, "on_each_pair's_order": {"agree": 1, "disagree": 0}, "mean_difference": 0.38, "mean_absolute_difference_as_percent_of_the_mean_size": 400.0, "mean_absolute_difference_in_changes_between_members_as_percent_of_their_mean_size": 31.6}}}]}